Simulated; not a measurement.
{"formula": "Co2RhCl8", "space_group": "C2/m", "property": "orbital make-up of the electronic states", "method": {"name": "r²SCAN+U+rVV10 (U = 2.3 eV on Co), with Löwdin's projections of the states", "program": "our DFT code", "known_error": "In our tests on eleven compounds of Cr to Ni, VASP's U, which acts on other orbitals than our DFT code's, gave the d states 1 to 9 points more of the valence edge, in one made the lowest empty state another band's, and moved the d states' centre up by up to 0.4 eV and the anion's p down by up to 0.6 in the five where those were compared, while another choice of orbitals often changes a share by 10 to 60% of itself."}, "notes": ["Our DFT code projects the states on free atoms' orbitals, made orthogonal by Löwdin's method, and our own script averages over energy, so counts and shares are approximate.", "A shell's centre is the mean energy of the middle 80% of its filled states, over all its element's atoms, and its marks are the means around their 10% and 90% points. Its count includes its share of the bonds, so a formally empty shell has one too.", "Energies are from the Fermi level, and states are counted down to −12 eV, or −17 for Cl 3p. A shell may have gaps between its marks, so its centre is a mean and needn't be a level. Weight in a distant band can pull a mark far out, and the centre too.", "The U lowers the filled states of the shell that it acts on and raises the empty ones, so these figures depend on its size.", "Densities of states are of both spins, and are converged to about 5%, except beside narrow peaks and in dips. Those at the Fermi level are averaged over about 0.1 eV, so beside a steep edge they take in its tail.", "The rest of the states lies in shells that aren't named, such as most elements' outer s, or in no orbital, as between the atoms. Most metals' empty p shells aren't projected on, so their neighbours' counts and shares take in part of that weight.", "The remaining notes are on the crystal's structure and ground state.", "r²SCAN+U+rVV10 can choose the wrong magnetic order, or give one to a crystal that really has none.", "With a U, an order of the d orbitals can distort a crystal far more than it really does."], "caution": "The crystal's structure or ground state is in some doubt; see the notes after the results.", "structure": {"cell": {"a": 11.144, "b": 7.034, "c": 6.084, "beta": 91.33}, "sites": [["Co", "4h", 0, -0.264, 0.5], ["Rh", "2a", 0, 0, 0], ["Cl", "4i", 0.1177, 0, 0.685], ["Cl", "4i", 0.3728, 0, 0.348], ["Cl", "8j", 0.1162, 0.2335, 0.1672]], "relaxed_in": "r²SCAN+U+rVV10 (U = 2.3 eV on Co)", "starting_structure": "a calculated one from the Alexandria database"}, "values": {"filled_shells": {"Co 3d": {"electrons_per_atom": 7.2, "centre_eV": -3.16, "lower_mark_eV": -5.1, "upper_mark_eV": -0.7}, "Rh 4d": {"electrons_per_atom": 7.4, "centre_eV": -2.98, "lower_mark_eV": -5.1, "upper_mark_eV": -0.6}, "Cl 3p": {"electrons_per_atom": 5.4, "centre_eV": -2.52, "lower_mark_eV": -4.9, "upper_mark_eV": -0.6}}, "states_at_the_fermi_level_per_eV_per_atom": 0.19, "mean_states_per_eV_per_atom_in_ranges_from_the_fermi_level": {"−1.5 to 0 eV": 1.16, "−0.3 to 0 eV": 0.56, "0 to 0.3 eV": 0.3, "0 to 1.5 eV": 0.061}, "shares_at_the_fermi_level_percent": {"Cl 3p": 61, "Rh 4d": 25, "Co 3d": 14, "the rest": 1}, "states_at_the_fermi_level_per_eV_per_atom_of_its_element": {"Co 3d": 0.14, "Rh 4d": 0.51, "Cl 3p": 0.16}}, "ground_state": {"method": "r²SCAN+U+rVV10", "program": "our DFT code", "energy_above_hull_meV_per_atom": 38, "magnetic_order": "antiferromagnetic", "kind_of_order_is_decided_in_this_method": false}, "notes_on_the_results": {"notes": ["Within 1.5 eV of the Fermi level the density of states, per eV and atom and averaged over about 0.1 eV, is highest (1.64) at −0.65 eV. It stays above half of that from −2.88 to −0.23 eV, which reaches beyond those 1.5 eV. Within 1.5 eV of the Fermi level it is lowest (0.000) at +1.05 eV.", "The remaining notes are on the crystal's structure and ground state.", "The magnetic order is undecided, since the lowest states are too close to rank with confidence.", "The electrons with a U may settle in several states, and this is the lowest that a search found in this cell.", "The crystal comes out as a metal with its U, which suits insulators: a U favours moments, and an order of charges or orbitals that would open a gap can be missed.", "The ground state leaves out spin–orbit coupling, which is strong on Rh, and can change or remove the moments, and with them the order and any gap."]}, "run_times": {"this_property": ["Our DFT code, r²SCAN+U+rVV10 single point with density of states (22 atoms, 120 k-points, 660-point k-mesh for the density of states, spin-polarised): 6.4 min on 16 vCPUs (Intel Xeon)."]}}